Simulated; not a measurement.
{"material": "amorphous Zr₅₇Hf₄₃ oxynitride with 35% N", "family": "amorphous high-κ oxides", "design": {"base": "Zr", "second": "Hf", "second_percent": 43, "third": null, "third_percent": 0, "fourth": null, "fourth_percent": 0, "nitrogen": 35}, "nominal_atomic_percent": {"Hf": 15.91, "N": 22.05, "O": 40.94, "Zr": 21.09}, "method": "The learned potential PET-MAD-S 1.6 cooled 6 melts of about 100 atoms (starting temperature 4300 to 4500 K) at 94 to 290 K/ps, with its pressure corrected to DFT's, to 45% of their starting temperature, and then to 300 K in a few ps. r²SCAN+rVV10 then relaxed each glass's atoms and volume at 0 K. Springs kept the hot anions from pairing. So fast a quench leaves more disorder than a real glass has, and the composition may really crystallise or unmix. VASP then calculated the cells in r²SCAN+rVV10 at one k-point, without spin. A cell counts as relaxed if no force is over 0.15 eV/Å. A learned potential proposes how the ions follow a strain or a field, and directions in which it slides are pinned. That can leave one cell's modulus a fifth too high. The moduli are Voigt's averages, an upper bound. Neighbours are counted within 1.32 times the cation's usual distance to its three nearest anions, and their means are over the cations. The mean bond length averages each kind of bond's median. The formation energy is from the elements' crystals and molecules, whose runs had their own cutoff and k-meshes, with no correction. The electrons' responses are plain r²SCAN's. The spectrum is of independent electrons on a finer mesh, with the empty bands raised by HSE06's shift. Tauc's line is fitted where α is 30,000 to 200,000 per cm, and no gap is given where it ends well below the cells' lowest transitions. The index is at 633 nm, from ε∞ in a finite field, with that spectrum's dispersion.", "check_against_measurements": {"summary": "Against measurements on dense films and bulk glasses of oxides and oxynitrides, this method's mean error, and its root-mean-square error in a change, were: density 1% low and 5% (45 cases); Young's modulus 18% low and 21% (29 cases); index 1% high and 3% (34 cases); dielectric constant κ 3% low and 37% (76 cases); Tauc gap 13% low and 23% (31 cases, and 1 with no value). Over amorphous materials of all sorts, they were 1% high and 2% for 50 bond lengths, and 1% high and 13% for 53 coordination numbers. No formation energy or thermal conductivity was compared.", "properties": {"density": {"bar": "met", "least_change_taken_as_resolved": "12%"}, "Young's modulus": {"bar": "missed, with an error in a change of 21% (23% among films), against a bar of 11% and 64% for predicting no change", "least_change_taken_as_resolved": "26%"}, "refractive index": {"bar": "missed, with an error in a change of 4.1% among films, against a bar of 3.5% and 19% for predicting no change", "least_change_taken_as_resolved": "7%"}, "dielectric constant κ": {"bar": "missed, with an error in a change of 37% (45% among films), against a bar of 15% and 90% for predicting no change", "least_change_taken_as_resolved": "57%"}, "Tauc gap": {"bar": "missed, with an error in a change of 23%, against a bar of 9% and 39% for predicting no change", "least_change_taken_as_resolved": "26%"}, "mean bond length": {"bar": "missed, with an error in a change of 2.7% among films, against a bar of 2% and 22% for predicting no change", "least_change_taken_as_resolved": "4%"}, "mean coordination number": {"bar": "missed, with an error in a change of 13% (15% among films), against a bar of 10% and 69% for predicting no change", "least_change_taken_as_resolved": "17%"}}}, "known_limit": "In the comparison with measurements, five of nine films with much La or Zr had a calculated κ of 1.6 to 1.8 times the measured one, though two of LaLuO₃ had a third too little. So a rise in κ that comes from adding either may not be real.", "density_g_per_cm3": {"mean": 7.446, "standard_error": 0.03, "cells": 6}, "youngs_modulus_gpa": {"mean": 156.511, "standard_error": 4.012, "cells": 6}, "refractive_index": {"mean": 2.441, "standard_error": 0.01, "cells": 4}, "static_dielectric_constant": {"mean": 26.412, "standard_error": 1.378, "cells": 4}, "tauc_gap_ev": {"mean": 3.396, "standard_error": 0.072, "cells": 4}, "mean_coordination": {"mean": 6.063, "standard_error": 0.039, "cells": 6}, "mean_bond_length_angstrom": {"mean": 2.144, "standard_error": 0.001, "cells": 6}, "formation_energy_ev_per_atom": {"mean": -2.946, "standard_error": 0.007, "cells": 6}, "reuss_lower_bound_on_youngs_modulus_gpa": 135.122, "neighbours": {"Hf": {"N": {"number": 2.302, "median_distance_angstrom": 2.129}, "O": {"number": 3.688, "median_distance_angstrom": 2.131}}, "N": {"Hf": {"number": 1.674, "median_distance_angstrom": 2.129}, "Zr": {"number": 2.189, "median_distance_angstrom": 2.155}}, "O": {"Hf": {"number": 1.439, "median_distance_angstrom": 2.131}, "Zr": {"number": 1.959, "median_distance_angstrom": 2.155}}, "Zr": {"N": {"number": 2.294, "median_distance_angstrom": 2.155}, "O": {"number": 3.825, "median_distance_angstrom": 2.155}}}, "spectrum": {"note": "Near and below the gap it includes the defect states that so fast a quench leaves.", "photon_energy_ev": [2.4, 2.9, 3.4, 3.9, 4.4, 4.9, 5.4, 5.9, 6.4], "epsilon_2": [0.0, 0.0, 0.057, 0.542, 1.876, 3.239, 4.598, 5.497, 6.079]}, "notes_on_the_results": {"remarks": ["1 of the 6 melts showed Bragg peaks at first, and ended amorphous only when cooled again, faster.", "HSE06's highest filled and lowest empty levels at Γ, which may be a defect's, lie 3.26, 3.36, 3.82, 3.52 eV apart in the cells. It puts the six levels on each side of the gap 0.84 eV further apart, on average, than r²SCAN does.", "Tauc's line is fitted to the cells' mean r²SCAN spectrum of independent electrons, raised by that much, where α is 30,000 to 200,000 cm⁻¹. α first reaches 10,000 cm⁻¹ at 3.60 eV and 100,000 cm⁻¹ at 4.25 eV.", "The cells' own indices are 2.462, 2.436, 2.414, 2.450, and those cells' mean density is 7.446 g/cm³."]}, "run_times": ["melt and quench on the learned potential PET-MAD-S 1.6 (with VASP's single points, to correct its pressure), 6 runs (100 atoms): 6,386 to 14,768 s each on 4 vCPUs (AMD EPYC).", "r²SCAN+rVV10 relaxation in VASP, 6 runs (100 atoms): 406 to 952 s each on 16 vCPUs (AMD EPYC, Intel Xeon).", "r²SCAN response to a field in VASP, 4 runs (100 atoms): 1,127 to 5,245 s each on 16 vCPUs (AMD EPYC, Intel Xeon).", "r²SCAN+rVV10 force constants in VASP, 4 runs (100 atoms): 812 to 1,045 s each on 16 vCPUs (AMD EPYC, Intel Xeon).", "r²SCAN+rVV10 elastic constants in VASP, 6 runs (100 atoms): 886 to 1,203 s each on 16 vCPUs (AMD EPYC, Intel Xeon).", "HSE06 levels in VASP, 4 runs (100 atoms): 248 to 384 s each on 16 vCPUs (AMD EPYC, Intel Xeon).", "r²SCAN optical spectrum in VASP, 4 runs (100 atoms): 690 to 1,916 s each on 16 vCPUs (AMD EPYC)."]}